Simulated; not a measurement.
{"formula": "Rh2TiSn", "space_group": "I4/mmm", "property": "relaxed structure and ground state", "method": {"name": "MS2", "program": "VASP 6.6.1", "in_general": "The crystal is relaxed with density functional theory in VASP, a plane-wave PAW code, using MS2, a meta-GGA functional, with spin. DFT starts from a learned potential's guess (PET-MAD or PET-OMat) where that lies near the starting structure, and from the starting structure too where the guess goes far. A few collinear magnetic orders are tried wherever a moment survives, and the relaxation keeps the starting symmetry unless such an order lowers it. All this is at 0 K, for perfectly ordered crystals, without zero-point energy, spin–orbit coupling, a Hubbard U or long-range dispersion forces. VASP gives the energies, forces and stresses, and our own optimiser moves the atoms and the cell, with the stress corrected for the finite cutoff. In our tests, runs on one structure settled in states up to 0.17 eV per atom apart, and volumes were up to 8% too small."}, "values": {"volume_Å3_per_atom": 15.35, "density_g_per_cm3": 10.07, "formation_energy_eV_per_atom": -0.821, "band_gap_eV": 0.0, "magnetic_order": "none"}, "structure": {"cell": {"a": 4.094, "c": 7.327}, "sites": [["Rh", "4d", 0, 0.5, 0.25], ["Ti", "2a", 0, 0, 0], ["Sn", "2b", 0, 0, 0.5]], "relaxed_in": "MS2", "starting_structure": "a calculated one from the Open Quantum Materials Database", "before_relaxation": {"space_group": "I4/mmm", "cell": {"a": 4.146, "c": 7.364}, "sites": [["Rh", "4d", 0, 0.5, 0.25], ["Ti", "2a", 0, 0, 0], ["Sn", "2b", 0, 0, 0.5]]}}, "notes_on_the_results": {"notes": ["Relaxed Rh₂TiSn: space group I4/mmm, 4 atoms in the primitive cell, 15.35 Å³ per atom, 10.07 g/cm³", "Neighbours: Rh has 4 Ti at 2.75 Å, 4 Sn at 2.75 Å and 4 Rh at 2.90 Å [cuboctahedron]. Ti has 8 Rh at 2.75 Å and 4 Sn at 2.90 Å [cuboctahedron]. Sn has 8 Rh at 2.75 Å and 4 Ti at 2.90 Å [cuboctahedron].", "Formation energy: −0.821 eV per atom, from fcc Rh (space group Fm-3m), hcp Ti (space group P6_3/mmc) and white Sn (space group I4_1/amd; MS2 puts this form 43 meV per atom lower than grey Sn).", "Magnetism: no moments. No lower state came from starting with parallel spins.", "Band gap (MS2): none, as the valence and conduction bands overlap, by at least 0.64 eV. The density of states at the Fermi level, averaged over about 0.1 eV, is 0.21 per eV per atom."]}, "run_times": {"this_calculation": ["The learned potential PET-MAD, first guess at the structure, which DFT may not use (4 atoms): 10 s on 4 vCPUs (Intel Xeon).", "VASP, MS2 single point, 3 runs (4 atoms, light settings): from 77 s (75 k-points, spin-polarised) to 3.3 min (432 k-points, spin-polarised) on 4 vCPUs, summing to 6.5 min.", "The learned potential PET-OMat, finite-difference Hessian to precondition DFT's relaxation, 2 runs (4 atoms): 7 to 8 s each on 4 vCPUs (Intel Xeon).", "VASP, MS2 relaxation (4 atoms, 7×7×7 k-mesh, 4 steps): 4.2 min on 4 vCPUs (Intel Xeon).", "VASP, MS2 relaxation (4 atoms, 2,025 k-points, 3 steps): 5.3 min on 16 vCPUs (AMD EPYC).", "VASP, MS2 single point with band energies (4 atoms, 800 k-points, bands at 733 k-points): 26 min on 4 vCPUs (Intel Xeon).", "Together these used 3.9 vCPU-hours."]}}